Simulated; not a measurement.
{"formula": "Ba3V4O13", "space_group": "C2/c", "property": "surface energy and band edges", "of": {"face": "(0 0 1)", "termination": "O, with half a plane of V2O2 at 1.62 Å, O at 2.02 Å, O at 2.19 Å, O at 2.62 Å, V at 2.87 Å and Ba at 3.39 Å beneath it as cut"}, "method": {"name": "r²SCAN on a slab", "program": "dft"}, "notes": ["The cut isn't flat, but goes round some atoms.", "The slab is bare and stoichiometric. A learned potential (PET-OMat) chose its cut and starting positions, from which r²SCAN relaxed it, with its middle held.", "The remaining notes are on the crystal's structure and ground state.", "In our tests on thirteen oxides of pentavalent V, the gap in r²SCAN was from 13% narrower than the measured one to 30% wider, and more often wider."], "caution": "Some of these results are doubtful; see the notes after them.", "structure": {"cell": {"a": 15.966, "b": 8.878, "c": 10.243, "beta": 111.6}, "sites": [["Ba", "4e", 0, 0.1001, 0.25], ["Ba", "8f", 0.2028, 0.1713, 0.6899], ["V", "8f", 0.0904, 0.1929, -0.0018], ["V", "8f", 0.1108, 0.4769, 0.3646], ["O", "4e", 0, 0.4228, 0.25], ["O", "8f", 0.0198, 0.1585, 0.5459], ["O", "8f", 0.1107, 0.3933, -0.0063], ["O", "8f", 0.1297, 0.096, 0.8914], ["O", "8f", 0.1438, 0.1379, 0.166], ["O", "8f", 0.162, 0.3188, 0.4357], ["O", "8f", 0.1668, 0.4517, 0.7725]], "relaxed_in": "r²SCAN", "starting_structure": "a measured one from the Crystallography Open Database", "slab": {"atoms": 120, "thickness_A": 28.6, "surface_cell": {"a": 8.88, "b": 9.13, "gamma": 119.1}}}, "values": {"surface_energy_J_per_m2": null, "ionisation_energy_eV": null, "electron_affinity_eV": null}, "ground_state": {"method": "r²SCAN", "program": "dft", "energy_above_hull_meV_per_atom": 2, "magnetic_order": "none"}, "notes_on_the_results": {"notes": ["More than 3.5 Å below the face, neighbouring atoms move 0.7 Å against each other as the slab relaxes, so it may no longer be a piece of this crystal. So its figures are unreliable, and none is given as a value.", "The cut breaks 14.1 Ba–O (2.75 to 2.97 Å) bonds per nm², besides 2.8 Ba–O (3.55 Å) contacts, for the two new faces together."], "on_the_method": {"known_error": "None applies, since it gives no value."}}, "run_times": {"this_property": ["The learned potential PET-OMat, first guess at the structure, which DFT may not use (40 atoms): 13 s on 4 vCPUs (AMD EPYC).", "The learned potential PET-OMat, screening and relaxations of candidate slabs, 4 runs: from 2.4 min (at most 128 atoms, 1 face) to 14 min (at most 128 atoms, 12 faces) on 16 vCPUs (AMD EPYC), summing to 27 min.", "r²SCAN relaxation in a fixed cell, 6 runs (4 k-points, cell with vacuum): from 35 s (80 atoms, 6 steps) to 2.6 min (120 atoms, 11 steps) on 16 vCPUs, summing to 10 min.", "r²SCAN single point, 11 runs: from 9 s (40 atoms, 24 k-points) to 2.0 min (120 atoms, 6 k-points, cell with vacuum) on 16 vCPUs, summing to 8.8 min.", "r²SCAN single point with band energies, 3 runs (120 atoms, cell with vacuum): from 89 s (9 k-points, bands at 17 k-points) to 2.3 min (6 k-points, bands at 17 k-points) on 16 vCPUs (AMD EPYC), summing to 5.4 min.", "r²SCAN single point with band energies (40 atoms, 12 k-points, bands at 1 k-point): 12 s on 4 vCPUs (AMD EPYC).", "HSE06 single point with band energies (40 atoms, 12 k-points, bands at 3 k-points): 32 s on 32 vCPUs (AMD EPYC).", "HSE06 single point, 2 runs (80 atoms, 4 k-points, cell with vacuum): 85 to 96 min each on 32 vCPUs (AMD EPYC).", "Together these used 110 vCPU-hours.", "These runs were for 3 cuts of its faces together."]}}